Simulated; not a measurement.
{"formula": "La3YMg", "space_group": "C2/m", "property": "magnetic moments under pressure", "method": {"name": "r²SCAN, from cells of slightly less and more volume with the shape and atoms relaxed, at 0 K", "program": "dft", "known_error": "In our tests of r²SCAN on three strongly magnetic metals, the net moment's fall with pressure was within 12% of the measured one in two of them, but three times too small in YFe₂, and in 29 crystals whose d ln m/d ln V was 1 or more, another meta-GGA found no magnetic order in half, and typically differed by a factor of two in the rest."}, "notes": ["The remaining notes are on the crystal's structure and ground state.", "r²SCAN can give a metal moments that are too large, or that the real one lacks, and can choose the wrong order."], "values": {"log_moment_slope_with_log_volume": 1.94, "hydrostatic_bulk_modulus_GPa": 28.8}, "structure": {"cell": {"a": 20.388, "b": 3.836, "c": 9.086, "beta": 104.11}, "sites": [["La", "4i", 0.0082, 0, 0.2852], ["La", "4i", 0.1861, 0, 0.3754], ["La", "4i", 0.4008, 0, 0.9711], ["Y", "4i", 0.211, 0, 0.8344], ["Mg", "4i", 0.3953, 0, 0.4113]], "relaxed_in": "r²SCAN", "starting_structure": "a calculated one from the Alexandria database"}, "ground_state": {"method": "r²SCAN", "program": "dft", "energy_above_hull_meV_per_atom": 28, "magnetic_order": "ferrimagnetic"}, "notes_on_the_results": {"notes": ["With 2% less and more volume (steps of 0.02 in ln V), and the shape and atoms relaxed, in the same magnetic order, the pressure changes by +0.59 and −0.56 GPa, which is a bulk modulus of 28.8 GPa. Each 1% of volume changes a by 0.39%, b by 0.36% and c by 0.25%, and the angles too.", "The integral of the spin density's size, which is 0.46 μB per atom, changes by −4.03% when squeezed and by +3.73% when stretched, so d ln m/d ln V is 1.94. The net moment changes by +0.001 and +0.002 μB per formula unit."]}, "run_times": {"this_property": ["r²SCAN relaxation in a fixed cell, 7 runs (10 atoms, 320 k-points, spin-polarised): from 98 s (1 step) to 4.2 min (4 steps) on 16 vCPUs, summing to 20 min."]}}